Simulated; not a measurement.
{"formula": "Ca2MgWO6", "space_group": "P2_1/c", "property": "lattice thermal conductivity", "of": {"temperature_K": 600}, "method": {"name": "the phonons' Boltzmann equation with three-phonon, four-phonon and isotope scattering, and wave-like tunnelling between branches, on forces from r²SCAN", "program": "The DFT code, phono3py 4.13 and FourPhonon 1.3, with our own scripts for the force constants", "known_error": "In our test of r²SCAN near 300 K on 7 crystals with such strongly damped phonons, it was typically a factor of 1.4 from the measured value, and mostly too low."}, "notes": ["The conductivity is a mean over directions, for the perfect lattice as it is at 0 K, whether or not that survives to this temperature.", "The force constants were fitted to the forces in 70 randomly displaced supercells, with Born charges found by perturbation theory with r²SCAN.", "The strongest bonds set the cubic forces' share, which says little of a loosely held atom.", "The carriers' medians are weighted by the heat that each mode carries, and that of the free path needn't be the product of the other two. These medians follow whichever modes still carry the heat, so more scattering can raise them.", "Branches are counted from the lowest at each wavevector.", "The phonons' mesh has 315 wavevectors, and a listed mode's share of the heat is that of all its equivalent wavevectors together. The modes nearest Γ also stand for the longer waves that the mesh misses, so their shares, and those of the lowest frequencies, depend on the mesh.", "Tunnelling between branches is in the conductivity, and is left out of the shares of the heat and of the medians.", "The grains' walls are taken to scatter every phonon. The values by axis within one grain have the bulk crystal's tunnelling.", "Wavevectors q are in the reciprocal axes of the conventional cell.", "The values leave out spin–orbit coupling.", "The remaining notes are on the crystal's structure and ground state.", "In a wide-gap oxide of Ti, V, Nb, Ta, Mo or W, the gap in r²SCAN is typically 0 to 15% below the measured edge of absorption, by our tests."], "caution": "Some of these results are doubtful; see the notes after them.", "values": {"conductivity_W_per_m_K": 2.8, "conductivity_by_axis_W_per_m_K": {"a": 2.8, "b": 2.6, "c": 2.9}, "principal_conductivities_W_per_m_K": [2.6, 2.8, 3.0], "isotopically_pure_conductivity_W_per_m_K": 2.8, "conductivity_in_100_nm_grains_W_per_m_K": 2.4, "conductivity_by_axis_within_one_100_nm_grain_W_per_m_K": {"a": 2.4, "b": 2.2, "c": 2.5}, "frequency_below_which_heat_is_carried_in_100_nm_grains_cm-1": {"50%": 79, "90%": 336}, "percent_of_heat_by_the_lowest_three_branches_in_100_nm_grains": 66, "lattice_thermal_diffusivity_mm2_per_s": 0.83, "isochoric_heat_capacity_MJ_per_m3_K": 3.32, "heat_carriers": {"median_free_path_nm": 15, "median_speed_km_per_s": 3.3, "median_lifetime_ps": 3.8, "percent_of_heat_capacity_that_carries_half_the_heat": 0.49}, "frequency_below_which_heat_is_carried_cm-1": {"50%": 73, "90%": 290}, "percent_of_heat_by_frequency_cm-1": {"0 to 50": 24, "50 to 100": 49, "100 to 150": 9, "150 to 200": 4, "200 to 250": 2, "250 to 300": 1, "300 to 350": 2, "350 to 400": 3, "400 to 450": 2, "over 450": 3}, "percent_of_heat_by_branch": {"1": 23, "2": 25, "3": 24, "4": 3, "5": 4, "6": 2, "7 to 60": 19}, "modes_that_carry_the_most_heat": [{"branch": 3, "at": "q = (1/9, 0, 0)", "equivalent_wavevectors": 2, "frequency_cm-1": 58, "speed_km_per_s": 6.6, "lifetime_ps": 8.8, "percent_of_heat": 3.8}, {"branch": 3, "at": "q = (1/9, 0, −1/5)", "equivalent_wavevectors": 2, "frequency_cm-1": 53, "speed_km_per_s": 6.4, "lifetime_ps": 9.1, "percent_of_heat": 3.5}, {"branch": 3, "at": "q = (0, 1/7, 1/5)", "equivalent_wavevectors": 4, "frequency_cm-1": 83, "speed_km_per_s": 6.1, "lifetime_ps": 4.6, "percent_of_heat": 3.0}, {"branch": 3, "at": "q = (0, 1/7, 0)", "equivalent_wavevectors": 2, "frequency_cm-1": 56, "speed_km_per_s": 6.1, "lifetime_ps": 6.8, "percent_of_heat": 2.9}, {"branch": 2, "at": "q = (0, 1/7, 0)", "equivalent_wavevectors": 2, "frequency_cm-1": 37, "speed_km_per_s": 4.2, "lifetime_ps": 14, "percent_of_heat": 2.8}, {"branch": 3, "at": "q = (0, 0, 1/5)", "equivalent_wavevectors": 2, "frequency_cm-1": 59, "speed_km_per_s": 6.6, "lifetime_ps": 5.7, "percent_of_heat": 2.4}, {"branch": 2, "at": "q = (0, 0, 1/5)", "equivalent_wavevectors": 2, "frequency_cm-1": 36, "speed_km_per_s": 4.0, "lifetime_ps": 15, "percent_of_heat": 2.4}, {"branch": 3, "at": "q = (1/9, 1/7, 0)", "equivalent_wavevectors": 4, "frequency_cm-1": 79, "speed_km_per_s": 5.9, "lifetime_ps": 3.8, "percent_of_heat": 2.4}], "heat_capacity_weighted_anharmonic_linewidth_percent_of_frequency": 5.0, "cubic_forces_at_classical_thermal_displacements_percent_of_harmonic": 21, "four_phonon_percent_of_heat_carrying_phonons_scattering": 12, "tunnelling_percent_of_conductivity": 26}, "structure": {"cell": {"a": 5.402, "b": 5.556, "c": 9.396, "beta": 124.95}, "sites": [["Ca", "4e", 0.2362, 0.0509, 0.7478], ["Mg", "2a", 0, 0, 0], ["W", "2d", 0.5, 0, 0.5], ["O", "4e", 0.17, 0.1953, 0.4563], ["O", "4e", 0.2589, 0.7162, 0.4509], ["O", "4e", 0.3483, 0.0276, 0.2595]], "relaxed_in": "r²SCAN", "starting_structure": "a measured one from the Crystallography Open Database"}, "ground_state": {"method": "r²SCAN", "program": "dft", "energy_above_hull_meV_per_atom": 0, "magnetic_order": "none"}, "notes_on_the_results": {"notes": ["The direction of the lowest principal value lies along b.", "The conductivity would be 12% higher without four-phonon scattering, and unchanged in the relaxation-time approximation.", "Our own correction for the longest sound waves, which phono3py's mesh samples poorly, gives 13% of the conductivity.", "Tunnelling isn't calculated again for the mean values without four-phonon scattering, with one isotope of each element and in grains, but is held at 0.73 W/(m K).", "By the fitted force constants, the lowest optical mode at Γ is 93 cm⁻¹, moving the atoms mostly along a, with 65% of its kinetic energy on W, 18% on Ca and 16% on O; and the lowest mode of the waves that double the cell, at q = (0, 0, 1/2), is 73 cm⁻¹, moving the atoms mostly along a, with 56% of its kinetic energy on W, 22% on O and 18% on Ca.", "At 600 K its phonons are strongly damped. Heat then also shifts their frequencies, which is left out, and can change the value by a third or more.", "A separate calculation of its harmonic spectrum, by frozen waves, found no imaginary mode at its own wavevectors."]}, "run_times": {"this_property": ["Drawing of randomly displaced supercells: 2 s on 4 vCPUs (Intel Xeon).", "r²SCAN single point, 68 runs: from 9 s (60 atoms, 2×2×2 k-mesh) to 31 s (100 atoms, 2×2×2 k-mesh) on 16 vCPUs (AMD EPYC), summing to 18 min.", "r²SCAN single point, 6 runs (60 atoms, 6 k-points): 26 to 28 s each on 4 vCPUs (AMD EPYC), summing to 2.7 min.", "r²SCAN DFPT permittivity and Born charges with their ground state (20 atoms, 36 k-points, further k-points of its own for the field's response): 21 s on 16 vCPUs (AMD EPYC).", "phono3py and FourPhonon, phonon Boltzmann transport with three-phonon scattering and randomly sampled four-phonon processes, after a fit of force constants to given forces (20 atoms, 315 three-phonon q-points): 5.5 min on 16 vCPUs (AMD EPYC).", "Together these used 6.6 vCPU-hours."]}}